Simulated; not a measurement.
{"formula": "C8H5BrN2S", "space_group": "P-1", "property": "refractive index and optical absorption", "method": {"name": "r²SCAN+rVV10 by independent particles, moved to HSE06's gap, without excitons, local fields, phonons or spin–orbit coupling", "program": "dft", "known_error": "In our tests on three crystals of molecules or rare-gas atoms the refractive index was 6 to 9% too high, partly because their relaxed cells are denser than the measured ones."}, "notes": ["Local fields, which are strong in a molecule or a molecular ion, would lower the index most along its bonds, and can halve the birefringence.", "The onsets rest on HSE06's gap, which is too narrow in such crystals, and leave out excitons, which lower a real edge and so take back much of that error, or reverse it. In our two tests, that gap lay 0.3 and 0.4 eV above the measured edge of absorption.", "Coordinates of k are in the reciprocal axes of the conventional cell.", "The remaining notes are on the crystal's structure and ground state.", "In a crystal of molecules, the gap in r²SCAN+rVV10 was typically 35 to 45% narrower than by G₀W₀ in our tests."], "values": {"refractive_index_at_long_wavelengths": 1.98, "electronic_permittivity": 3.93, "refractive_index_at_589_nm": 2.09, "refractive_index_at_589_nm_by_polarisation": {"at 17° from b": 1.61, "at 39° from a": 2.07, "at 30° from c": 2.49}, "birefringence_at_long_wavelengths": 0.709, "birefringence_at_589_nm": 0.885, "abbe_number": 10, "onset_of_direct_absorption_at_1_per_μm_eV": 3.32, "onset_above_band_gap_eV": 0.03, "onset_of_direct_absorption_at_10_per_μm_eV": 3.35, "direct_absorption_at_589_nm_per_μm": 0, "efficiency_of_an_ideal_solar_cell_0.5_μm_thick_by_direct_absorption_percent": 2.2}, "structure": {"cell": {"a": 5.752, "b": 7.117, "c": 9.875, "alpha": 84.89, "beta": 87.77, "gamma": 78.85}, "sites": [["C", "2i", 0.0002, 0.2657, 0.4571], ["C", "2i", 0.0047, 0.8586, 0.1653], ["C", "2i", 0.0206, 0.6571, 0.7647], ["C", "2i", 0.075, 0.7539, 0.4008], ["C", "2i", 0.079, 0.1543, 0.7012], ["C", "2i", 0.2163, 0.264, 0.2413], ["C", "2i", 0.3086, 0.6809, 0.3614], ["C", "2i", 0.3747, 0.7011, 0.2255], ["H", "2i", 0.112, 0.6004, 0.8577], ["H", "2i", 0.1136, 0.07, 0.9146], ["H", "2i", 0.2622, 0.092, 0.6782], ["H", "2i", 0.4369, 0.6096, 0.4352], ["H", "2i", 0.4445, 0.3561, 0.8061], ["N", "2i", 0.1397, 0.6564, 0.6433], ["N", "2i", 0.2277, 0.7873, 0.1274], ["S", "2i", 0.2928, 0.188, 0.4056], ["Br", "2i", 0.4427, 0.2362, 0.1]], "relaxed_in": "r²SCAN+rVV10", "starting_structure": "a measured one from the Crystallography Open Database"}, "ground_state": {"method": "r²SCAN+rVV10", "program": "dft", "energy_above_hull_meV_per_atom": 333, "magnetic_order": "none"}, "notes_on_the_results": {"notes": ["Every transition is moved up by 0.69 eV, which makes the least direct gap 3.32 eV, as in HSE06. The band gap in HSE06 is 3.28 eV, and without phonons nothing is absorbed between the two.", "The transition across r²SCAN+rVV10's least direct gap, at the zone-boundary point k = (0.5, 0, 0.5), is allowed: its Kane energy 2|p|²/m is 1.11 eV, as a mean over polarisations.", "Some polarisation reaches 1 per μm at 3.32 eV, and at 4.15 eV all of them do, a spread of 0.83 eV. The first polarisation lies at 27° from c and the last at 49° from b, 89° apart.", "Up to 10 eV, the mean ε₂, smoothed by 0.1 eV, has peaks of 5.3 at 3.8 eV, 1.5 at 5.1 eV, 4.9 at 6.0 eV and 4.7 at 6.7 eV.", "The remaining notes are on the crystal's structure and ground state.", "Its volume ends 6% smaller than in the measured structure from which it began. The calculation leaves out thermal and zero-point expansion."]}, "run_times": {"this_property": ["HSE06 single point with band energies (34 atoms, 24 k-points, bands at 4 k-points): 22 s on 16 vCPUs (AMD EPYC).", "r²SCAN+rVV10 single point with independent-particle optics (34 atoms, 48 k-points, 12-point k-mesh for the optics, 151 bands, k·p interpolation between the k-points): 27 s on 16 vCPUs (AMD EPYC).", "r²SCAN+rVV10 single point with independent-particle optics (34 atoms, 48 k-points, 1 k-point for the optics, 51 empty bands): 19 s on 16 vCPUs (AMD EPYC).", "Together these used 18 vCPU-minutes."]}}